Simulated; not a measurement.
{"material": "Ir on In₂AsP(001)", "family": "semiconductors under one contact", "design": {"semiconductor": "In2AsP", "face": "(001)", "contact": "Ir"}, "name": "Ir on In₂AsP(001)", "semiconductor": "In2AsP", "semiconductor_face": "(001)", "contact": "Ir", "contact_structure": "fcc", "contact_space_group": "Fm-3m", "spin": "none, so any magnetic order is left out", "terminating_element": null, "segregated_element": null, "method": "Periodic cells of alternating semiconductor and contact, each with two interfaces and its own orientation of the contact, which takes the strain. The learned potential PET-MAD chose each cell's endings and arrangement. Our DFT code then relaxed all but the semiconductor's middle in r²SCAN (PAW, 480 eV). A barrier joins r²SCAN's Fermi level to the bulk's HSE06 band edges through the electrostatic potential in that middle, with spin–orbit coupling in the valence edge. It and the interface energy are means of the cell's two interfaces. The interface energy is against the bulk semiconductor and the strained contact, whose strain energy is the learned potential's, at the chemical potentials given, which are in the middle of any range that is left free, and against the pure element for any added atoms. That with no reservoir has each cell at the potentials that favour it least, of those that the two crystals allow with the difference between the two mixed elements held as given. A relaxation has settled once its forces are under 0.12 eV/Å and the next step promises under 0.03 eV, or once they are under 0.35 eV/Å and two steps have gained under 0.03 eV.", "check_against_measurements": {"summary": "The calculated electron barriers were compared with 84 published values, for cleanly laid metals and a few silicides on 16 semiconductors, and their difference between two semiconductors under one contact was 0.42 eV off (root mean square), or 0.38 eV without two partly finished cases. Diamond, SiC, GaN and ZnO were then set aside, as their barriers had been 0.6 to 1.2 eV off in separate checks of changing the contact, and on the other eleven it was 0.30 eV off, against 0.58 eV for predicting none, with barriers that were 0.16 eV too low on average, and nearly 0.4 eV on ZnS, ZnTe and CdTe. The difference between two contacts on one III–V crystal was worse than predicting none, and so was that between two nitrides or other such compounds on Si or Ge. On Ge, counting a later comparison, six of the seven contacts that were calculated under 0.35 eV measure 0.49 to 0.60. The ordered alloys, InAs, GaSb, AlSb, AlP, BP, BAs, BeTe, CdSe, the polar faces of CdS, compound contacts on any of these but Si and Ge, hole barriers, interface energies and the effect of changing the face are unchecked.", "properties": {"electron barrier": {"bar": "missed, with an error in a change of 0.42 eV, against a bar of 0.40 and 1.50 for predicting no change, once two partly finished cases are counted", "least_change_taken_as_resolved": "0.45 eV"}}, "failed": {"a barrier's change between two contacts on one III–V crystal": "an error in a change of 0.22 eV, against a bar of 0.40 and 0.17 for predicting no change", "a barrier's change between two nitrides or other such compounds on Si or Ge": "an error in a change of 0.36 eV, against a bar of 0.40 and 0.26 for predicting no change"}}, "notes": ["with one cell, the barrier is that of the arrangement found, and another search could give a different one", "arsenic's chemical potential is against its layers as r²SCAN relaxed them, which lie much further apart than in grey arsenic", "every interface is clean and at 0 K; the search lets the outer 3 to 4 Å of each crystal mix, which for a reactive metal can take up most or all of the contact, as that may be only 11 Å thick", "the search is short and can miss the lowest arrangement, and the barriers have no image lowering or band bending", "the k-mesh is shifted to leave out the zone's centre, so states at a band's very edge aren't sampled; a negative barrier means that the Fermi level lies in the band, and its size is rough", "VASP supplied the band edges' small steps from the k-mesh to the true extrema, and the spin–orbit shift", "the two mixed elements' chemical potentials differ as the energies of formation of InAs and InP do, or as nearly as the contact allows", "In₂AsP is an ordered crystal, which stands for the alloy with equal parts"], "caution": "Some of these results are doubtful; see the notes after them.", "electron_barrier_eV": 0.11, "hole_barrier_eV": 0.64, "hse06_band_gap_eV": 0.75, "interface_energy_J_per_m2": 0.62, "interface_energy_with_no_reservoir_J_per_m2": 0.7, "values_are": "means over the cells", "cells_without_a_result": 0, "barrier_standard_error_eV": 0.14, "barrier_standard_error_is": "from the 0.14 eV by which such a contact's cells usually scatter", "chemical_potentials_against_the_elements_eV": {"In": -0.37, "As": -0.39, "P": -0.37, "Ir": 0.0}, "cells": [{"contact_face": "(100)", "contact_strains_percent": [-1.2, -1.2], "area_angstrom2": 36.1, "formula": "As8In18Ir33P11", "electron_barrier_eV": 0.11, "hole_barrier_eV": 0.64, "interface_energy_J_per_m2": 0.62, "depth_of_the_deepest_atom_whose_bonding_differs_from_the_bulks_angstrom": 4.3, "k_mesh": [4, 4, 1], "largest_force_eV_per_angstrom": 0.094, "relaxation_settled": true, "thickest_mixed_layer_angstrom": 0.7, "contact_atoms": 33, "contact_atoms_over_3.6_angstrom_from_the_semiconductors": 18, "structure_from_the_learned_potential": {"lattice_angstrom": [[4.247, 4.248, 0.0], [-4.247, 4.248, 0.0], [0.292, 0.515, 39.775]], "species": ["Ir", "Ir", "Ir", "Ir", "Ir", "P", "Ir", "Ir", "P", "P", "Ir", "In", "In", "As", "As", "In", "In", "P", "P", "In", "In", "As", "As", "In", "In", "P", "P", "In", "In", "As", "As", "In", "In", "P", "P", "In", "In", "As", "As", "In", "In", "In", "In", "P", "P", "Ir", "Ir", "Ir", "Ir", "Ir", "Ir", "Ir", "Ir", "Ir", "Ir", "Ir", "Ir", "Ir", "Ir", "Ir", "Ir", "Ir", "Ir", "Ir", "Ir", "Ir", "Ir", "Ir", "Ir", "Ir"], "cartesian_positions_angstrom": [[-1.129, 7.039, -16.764], [0.599, 3.574, -16.743], [-0.256, 1.072, -16.712], [-1.914, 4.518, -16.691], [1.457, 6.218, -16.603], [1.936, 3.442, -14.776], [0.08, 4.974, -14.54], [0.167, 7.813, -14.555], [-2.282, 5.02, -14.498], [1.96, 6.338, -14.352], [0.097, 2.125, -14.131], [-0.024, 3.913, -12.04], [-0.046, 0.294, -12.034], [2.092, 4.26, -10.504], [-2.144, 4.254, -10.512], [2.146, 2.127, -8.955], [2.102, 6.388, -8.949], [0.0, 6.372, -7.501], [0.0, 2.124, -7.501], [0.0, 0.0, -6.048], [0.0, 4.248, -6.048], [2.124, 4.248, -4.501], [-2.124, 4.248, -4.501], [2.124, 2.124, -2.952], [2.124, 6.372, -2.952], [0.0, 6.372, -1.5], [0.0, 2.124, -1.5], [0.0, 0.0, -0.047], [0.0, 4.248, -0.047], [2.124, 4.248, 1.5], [-2.124, 4.248, 1.5], [2.124, 2.124, 3.048], [2.124, 6.372, 3.048], [0.0, 6.372, 4.501], [0.0, 2.124, 4.501], [0.0, 0.0, 5.954], [0.0, 4.248, 5.954], [2.124, 4.248, 7.501], [-2.124, 4.248, 7.501], [2.029, 2.105, 9.19], [2.152, 6.365, 8.975], [0.174, 7.029, 10.914], [-0.315, 1.622, 11.166], [1.067, 4.133, 11.92], [-1.753, 4.975, 11.924], [-0.805, 3.261, 13.288], [-3.409, 4.105, 13.294], [0.027, 5.819, 13.32], [1.732, 2.417, 13.386], [2.586, 4.985, 13.447], [-2.515, 2.436, 15.29], [-0.825, 7.516, 15.316], [0.062, 1.578, 15.327], [-1.662, 4.957, 15.336], [0.866, 4.128, 15.347], [1.737, 2.427, 17.272], [-3.361, 4.118, 17.242], [0.024, 5.834, 17.259], [-0.806, 3.258, 17.26], [2.576, 4.98, 17.233], [0.023, 1.566, 19.2], [-0.819, 7.525, 19.217], [-1.662, 4.965, 19.187], [-2.526, 2.421, 19.21], [0.885, 4.118, 19.214], [2.571, 5.001, 21.171], [1.727, 2.437, 21.138], [-3.332, 4.145, 21.157], [0.028, 5.828, 21.152], [-0.832, 3.258, 21.169]]}, "structure_relaxed_in_r2scan": {"lattice_angstrom": [[4.247, 4.248, 0.0], [-4.247, 4.248, 0.0], [0.351, 0.538, 39.766]], "species": ["Ir", "Ir", "Ir", "Ir", "Ir", "P", "Ir", "Ir", "P", "P", "Ir", "In", "In", "As", "As", "In", "In", "P", "P", "In", "In", "As", "As", "In", "In", "P", "P", "In", "In", "As", "As", "In", "In", "P", "P", "In", "In", "As", "As", "In", "In", "In", "In", "P", "P", "Ir", "Ir", "Ir", "Ir", "Ir", "Ir", "Ir", "Ir", "Ir", "Ir", "Ir", "Ir", "Ir", "Ir", "Ir", "Ir", "Ir", "Ir", "Ir", "Ir", "Ir", "Ir", "Ir", "Ir", "Ir"], "cartesian_positions_angstrom": [[-1.172, 6.995, -16.722], [0.552, 3.569, -16.725], [-0.313, 1.056, -16.712], [-1.982, 4.486, -16.68], [1.412, 6.19, -16.62], [1.925, 3.42, -14.804], [0.113, 5.0, -14.494], [0.201, 7.832, -14.566], [-2.263, 5.039, -14.505], [1.989, 6.346, -14.4], [0.1, 2.143, -14.114], [-0.013, 3.926, -12.02], [-0.036, 0.294, -12.043], [2.109, 4.25, -10.497], [-2.146, 4.246, -10.506], [2.146, 2.118, -8.951], [2.105, 6.38, -8.947], [0.0, 6.372, -7.501], [0.0, 2.124, -7.501], [0.0, 0.0, -6.048], [0.0, 4.248, -6.048], [2.124, 4.248, -4.501], [-2.124, 4.248, -4.501], [2.124, 2.124, -2.952], [2.124, 6.372, -2.952], [0.0, 6.372, -1.5], [0.0, 2.124, -1.5], [0.0, 0.0, -0.047], [0.0, 4.248, -0.047], [2.124, 4.248, 1.5], [-2.124, 4.248, 1.5], [2.124, 2.124, 3.048], [2.124, 6.372, 3.048], [0.0, 6.372, 4.501], [0.0, 2.124, 4.501], [0.0, 0.0, 5.954], [0.0, 4.248, 5.954], [2.124, 4.248, 7.501], [-2.124, 4.248, 7.501], [1.982, 2.108, 9.207], [2.084, 6.362, 8.972], [0.16, 7.038, 10.957], [-0.385, 1.631, 11.17], [1.096, 4.129, 11.951], [-1.744, 4.992, 11.973], [-0.787, 3.275, 13.296], [-3.385, 4.125, 13.345], [0.052, 5.818, 13.379], [1.758, 2.432, 13.433], [2.602, 4.988, 13.485], [-2.498, 2.453, 15.334], [-0.793, 7.521, 15.35], [0.054, 1.589, 15.352], [-1.646, 4.972, 15.365], [0.895, 4.138, 15.376], [1.748, 2.432, 17.281], [-3.349, 4.134, 17.267], [0.042, 5.841, 17.277], [-0.794, 3.274, 17.272], [2.589, 4.988, 17.264], [0.046, 1.576, 19.205], [-0.802, 7.537, 19.23], [-1.645, 4.978, 19.213], [-2.507, 2.431, 19.231], [0.893, 4.13, 19.223], [2.593, 5.002, 21.162], [1.738, 2.451, 21.142], [-3.327, 4.151, 21.152], [0.037, 5.831, 21.146], [-0.809, 3.253, 21.165]]}}], "notes_on_the_results": {"notes": ["the search could add or remove atoms at the chemical potentials given, as if from a reservoir, and the interface energy includes what that gained; had the two crystals been their only source, with pure elements left over or the alloy's proportions shifted, the same cells would give 0.70 J/m², or less if those elements reacted in turn", "along (001) this ordered alloy is a stack of pure planes, and the search tried only three of each face's four endings, so which parent compound's layer meets the contact, and a surplus of up to a plane, may come from that limit or from only a slight preference"]}, "run_times": ["structure search with the learned potential PET-MAD, 2 runs (70 to 140 atoms): 504 to 854 s each on 16 vCPUs (AMD EPYC).", "r²SCAN relaxation in our DFT code (70 atoms): 63 s on 16 vCPUs (AMD EPYC).", "r²SCAN single point in our DFT code (70 atoms): 320 s on 16 vCPUs (Intel Xeon)."]}